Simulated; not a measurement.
{"formula": "Hf2CoRhSb2", "space_group": "Pm", "property": "effective masses", "method": {"name": "r²SCAN without spin–orbit coupling or phonons, as the bare bands' conductivity masses, averaged over each edge's carriers at 300 K", "program": "The DFT code and BoltzTraP2 26.3.1", "known_error": "We have no test on the edges of a gap that may lie between d levels, whose masses depend strongly on the functional."}, "notes": ["A carrier's mass is the harmonic mean over directions.", "The distance to the next band is the least at one k-point, among the states within 0.1 eV of the edge.", "Coordinates of k are in the reciprocal axes of the conventional cell.", "The remaining notes are on the crystal's structure and ground state.", "r²SCAN puts the magnetic metals Cr, Fe and Co too low in energy beside many of their compounds, so one that has been made can seem unstable, most of all where that element is among its competing phases."], "caution": "The crystal's structure or ground state is in some doubt; see the notes after the results.", "structure": {"cell": {"a": 7.542, "b": 4.346, "c": 14.427, "beta": 99.87}, "sites": [["Hf", "1a", 0, 0, 0], ["Hf", "1a", 0.2437, 0, 0.7507], ["Hf", "1a", 0.4927, 0, 0.5021], ["Hf", "1a", 0.7469, 0, 0.2442], ["Hf", "1b", 0.0043, 0.5, 0.5034], ["Hf", "1b", 0.2463, 0.5, 0.2444], ["Hf", "1b", 0.5009, 0.5, 0.0029], ["Hf", "1b", 0.7574, 0.5, 0.7548], ["Co", "1a", 0.186, 0, 0.565], ["Co", "1a", 0.6872, 0, 0.062], ["Co", "1a", 0.9397, 0, 0.8154], ["Co", "1b", 0.1864, 0.5, 0.0612], ["Rh", "1a", 0.4334, 0, 0.3096], ["Rh", "1b", 0.4369, 0.5, 0.8145], ["Rh", "1b", 0.6868, 0.5, 0.5657], ["Rh", "1b", 0.9363, 0.5, 0.3101], ["Sb", "1a", 0.1237, 0, 0.3797], ["Sb", "1a", 0.3715, 0, 0.1191], ["Sb", "1a", 0.633, 0, 0.8787], ["Sb", "1a", 0.8815, 0, 0.6297], ["Sb", "1b", 0.1202, 0.5, 0.8782], ["Sb", "1b", 0.3669, 0.5, 0.6253], ["Sb", "1b", 0.6241, 0.5, 0.3756], ["Sb", "1b", 0.8733, 0.5, 0.1193]], "relaxed_in": "r²SCAN", "starting_structure": "a calculated one from the Open Quantum Materials Database"}, "values": {"electron_mass_mₑ": 1.6, "electron_masses_by_direction_mₑ": {"at 2° from the normal to the bc plane": 1.1, "along b": 1.7, "at 2° from c": 2.7}, "electron_density_of_states_mass_mₑ": 1.6, "effective_density_of_conduction_states_at_300_K_per_cm3": 5.1e+19, "conduction_bottom_at": "zone-boundary point k = (0.5, 0.5, −0.5)", "distance_to_the_next_conduction_band_eV": 0.15, "hole_mass_mₑ": 0.78, "hole_masses_by_direction_mₑ": {"along b": 0.49, "at 4° from a": 0.65, "at 4° from the normal to the ab plane": 4.0}, "hole_density_of_states_mass_mₑ": 1.3, "effective_density_of_valence_states_at_300_K_per_cm3": 3.6e+19, "valence_top_at": "Γ", "distance_to_the_next_valence_band_eV": 0.01}, "ground_state": {"method": "r²SCAN", "program": "dft", "energy_above_hull_meV_per_atom": 13, "magnetic_order": "none"}, "notes_on_the_results": {"notes": ["The remaining notes are on the crystal's structure and ground state.", "Without spin–orbit coupling, a narrow gap in r²SCAN of a compound of Sb, Te, Hg or Tl can be too wide as well as too narrow."]}, "run_times": {"this_property": ["r²SCAN single point with band energies, 6 runs (24 atoms, 60 k-points): from 91 s (bands at 39 k-points) to 7.1 min (bands at 320 k-points) on 16 vCPUs, summing to 27 min.", "BoltzTraP2, band interpolation and Boltzmann transport (24 atoms, 11 bands, 789 irreducible k-points): 20 s on 4 vCPUs (Intel Xeon).", "Together these used 7.3 vCPU-hours."]}}